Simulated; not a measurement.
{"formula": "CsNiTiOF5", "space_group": "Imma", "property": "refractive index and optical absorption", "method": {"name": "r²SCAN+U by independent particles, moved to HSE06's gap, without excitons, local fields, phonons or spin–orbit coupling", "program": "dft", "known_error": "We have no test on magnets, and in our tests on 54 other crystals with direct gaps over 1.2 eV, it missed the refractive index measured below the gap by 3% on average."}, "notes": ["In a magnet one shift for all transitions is crude, and those within an ion's own shell, which colour many such crystals, are missing.", "The onsets share the error of HSE06's gap. In our tests on 44 magnetic insulators of 3d metals, HSE06 missed the measured gap, mostly an edge of absorption, by 0.7 eV on average, and was usually too wide.", "The remaining notes are on the crystal's structure and ground state.", "In our tests on five chlorides and bromides, the gap in r²SCAN with a U was up to 1.5 eV too narrow. We have tested no fluoride, whose gap may be several eV too narrow.", "r²SCAN+U can choose the wrong magnetic order, or give one to a crystal that really has none."], "values": {"refractive_index_at_long_wavelengths": 1.68, "electronic_permittivity": 2.83, "refractive_index_at_589_nm": 1.72, "refractive_index_at_589_nm_by_polarisation": {"along a": 1.9, "along b": 1.61, "along c": 1.62}, "birefringence_at_long_wavelengths": 0.247, "birefringence_at_589_nm": 0.292, "abbe_number": 27, "onset_of_direct_absorption_at_1_per_μm_eV": 4.58, "onset_above_band_gap_eV": 0.03, "onset_of_direct_absorption_at_10_per_μm_eV": 4.87, "direct_absorption_at_589_nm_per_μm": 0, "efficiency_of_an_ideal_solar_cell_0.5_μm_thick_by_direct_absorption_percent": 0.0}, "structure": {"cell": {"a": 7.202, "b": 7.32, "c": 10.418}, "sites": [["Cs", "4e", 0, 0.25, 0.6195], ["Ni", "4a", 0, 0, 0], ["Ti", "4c", 0.25, 0.25, 0.25], ["O", "4e", 0, 0.25, 0.2938], ["F", "4e", 0, 0.25, 0.9274], ["F", "16j", 0.2063, 0.0618, 0.1231]], "relaxed_in": "r²SCAN+U (U = 2.4 eV on Ni and 1.4 eV on Ti)", "starting_structure": "a calculated one from the Materials Project"}, "ground_state": {"method": "r²SCAN+U", "program": "dft", "energy_above_hull_meV_per_atom": 22, "magnetic_order": "antiferromagnetic"}, "notes_on_the_results": {"notes": ["Every transition is moved up by 0.95 eV, which makes the least direct gap 4.58 eV, as in HSE06. The band gap in HSE06 is 4.55 eV, and without phonons nothing is absorbed between the two.", "The transition across r²SCAN+U's least direct gap is weak: its Kane energy 2|p|²/m is 0.18 eV, as a mean over polarisations (0.55 along a, 0.00 along b and 0.00 along c). Several states lie at each end, and the Kane energy is summed over those at one end. The first transition at that point whose mean Kane energy is 1 eV or more lies 0.32 eV higher.", "Some polarisation reaches 1 per μm at 4.58 eV, and at 4.79 eV all of them do, a spread of 0.21 eV. By axis, it is first reached at 4.58 eV along a, 4.75 eV along b and 4.79 eV along c.", "Up to 12 eV, the mean ε₂, smoothed by 0.1 eV, has 5 peaks, of which the lowest in energy and the most prominent are 4.2 at 5.0 eV, 2.0 at 6.1 eV, 1.8 at 7.7 eV and 1.8 at 9.9 eV."]}, "run_times": {"this_property": ["HSE06 single point with band energies (36 atoms, 18 k-points, bands at 6 k-points, spin-polarised): 2.1 min on 32 vCPUs (Intel Xeon).", "r²SCAN+U single point with independent-particle optics (36 atoms, 72 k-points, 36-point k-mesh for the optics, 314 bands, k·p interpolation between the k-points, spin-polarised): 4.1 min on 16 vCPUs (Intel Xeon).", "r²SCAN+U single point with independent-particle optics (36 atoms, 72 k-points, 1 k-point for the optics, 104 empty bands, spin-polarised): 86 s on 16 vCPUs (Intel Xeon).", "Together these used 2.6 vCPU-hours."]}}